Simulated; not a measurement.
{"formula": "Ba3TiMo2O9", "space_group": "C2", "property": "effective masses", "method": {"name": "r²SCAN+U without spin–orbit coupling or phonons, as the bare bands' conductivity masses, averaged over each edge's carriers at 300 K", "program": "The DFT code and BoltzTraP2 26.3.1"}, "notes": ["A carrier's mass is the harmonic mean over directions.", "The distance to the next band is the least at one k-point, among the states within 0.1 eV of the edge.", "The moments are held in their order, which a real crystal may have lost at 300 K. Another order, even of nearly the same energy, can halve or double a heavy mass.", "These masses can depend strongly on the U, and with the same U two codes differed by a quarter in one of our tests. Real carriers in such a crystal may hop as small polarons, which are left out.", "The remaining notes are on the crystal's structure and ground state.", "The gap in r²SCAN+U may be too narrow, but a U on Mo or W can also open a gap in a crystal that is really a metal.", "r²SCAN+U can choose the wrong magnetic order, or give one to a crystal that really has none.", "With a U, an order of the d orbitals can distort a crystal far more than it really does."], "caution": "Some of these results are doubtful; see the notes after them.", "values": {"electron_mass_mₑ": 4.4, "electron_masses_by_direction_mₑ": {"along [101]": 2.1, "at 19° from [10−1]": 7.8, "along b": 12}, "electron_density_of_states_mass_mₑ": 8.0, "effective_density_of_conduction_states_at_300_K_per_cm3": 5.7e+20, "distance_to_the_next_conduction_band_of_its_spin_eV": 0.0, "hole_mass_mₑ": 2.1, "hole_masses_by_direction_mₑ": {"along b": 0.79, "at 11° from [10−1]": 7.8, "at 24° from the normal to the ab plane": 25}, "hole_density_of_states_mass_mₑ": 5.4, "effective_density_of_valence_states_at_300_K_per_cm3": 3.1e+20, "distance_to_the_next_valence_band_of_its_spin_eV": 0.01}, "structure": {"cell": {"a": 9.876, "b": 5.768, "c": 7.028, "beta": 90.88}, "sites": [["Ba", "2a", 0, 0, 0], ["Ba", "4c", 0.1673, 0.4999, 0.6651], ["Ti", "2b", 0, 0.9935, 0.5], ["Mo", "4c", 0.1663, 0.5, 0.1687], ["O", "2a", 0, 0.4981, 0], ["O", "4c", 0.0802, 0.7621, 0.34], ["O", "4c", 0.0821, 0.2521, 0.3349], ["O", "4c", 0.1664, 0.0037, 0.6644], ["O", "4c", 0.248, 0.7443, 0.0032]], "relaxed_in": "r²SCAN+U (U = 1.4 eV on Ti and 2.7 eV on Mo)", "starting_structure": "a guess, made by putting other elements into another crystal's structure, and relaxing or resizing it with learned potentials"}, "ground_state": {"method": "r²SCAN+U", "program": "dft", "energy_above_hull_meV_per_atom": 0, "magnetic_order": "antiferromagnetic"}, "notes_on_the_results": {"notes": ["Two bands of one spin meet at the conduction bottom.", "The magnetic cell is twice as large as the crystal's primitive cell. That folds the bands, so the next band can be the same one, brought from another wavevector.", "The remaining notes are on the crystal's structure and ground state.", "The crystal's relaxation began in space group P-3m1 with 15 atoms in the primitive cell, and didn't keep that symmetry."], "on_the_method": {"known_error": "We have no test on magnets or on bands as narrow as its electrons', whose masses depend strongly on the functional and the U, and whose real carriers often hop as small polarons."}}, "run_times": {"this_property": ["r²SCAN+U single point with band energies, 6 runs (30 atoms, 108 k-points, spin-polarised): from 67 s (bands at 2 k-points) to 3.9 min (bands at 279 k-points) on 16 vCPUs (AMD EPYC), summing to 17 min.", "BoltzTraP2, band interpolation and Boltzmann transport (30 atoms, 10 bands, 547 irreducible k-points): 10 s on 4 vCPUs (AMD EPYC).", "Together these used 4.6 vCPU-hours."]}}